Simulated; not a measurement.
{"formula": "Fe2Sn(PO4)3", "space_group": "R-3c", "property": "phonon spectrum", "method": {"name": "harmonic phonons by finite displacements in r²SCAN+U", "program": "The DFT code for the forces and phonopy 4.13 for the interpolation, with our own scripts for the force constants and sums", "known_error": "In our tests of r²SCAN on magnetic insulators, mostly with a U, the highest optical frequency at Γ, without any longitudinal shift, was typically 1% from the measured one and at worst 35% (17 crystals), and the entropy, which lacks the spins' part, up to 22% too low (4)."}, "notes": ["The force constants are from frozen waves at 4 distinct wavevectors, on a superlattice that is at least 17 Å across.", "The LO–TO splitting is from Born charges and ε∞ found by perturbation theory with PBEsol+U, on the crystal as relaxed in PBEsol+U, with a U of 3.5 eV on Fe, so the longitudinal modes and the highest frequency are less sure than the rest.", "The optical frequencies at Γ are without the shift of the longitudinal modes.", "The sums over the modes are given whether or not the crystal survives to each temperature, and leave out anharmonicity, thermal expansion and the spins' part.", "An instability between the calculated wavevectors could be missed, as could a weak one to a uniform strain.", "The Debye temperature is that of a Debye spectrum with the same mean frequency, and can lie far from the usual one, which rests on the sound waves.", "The dispersion's lines are in the reciprocal axes of the conventional cell, and run from Γ up to the wave that doubles the primitive cell. A point with * is interpolated, which is least sure for the lowest branches, and can make a real mode imaginary. At ζ = 0 the longitudinal modes have their shift for that direction. Only the lowest and the highest modes are listed, and … stands for the rest.", "Wavevectors q are in the reciprocal axes of the conventional cell.", "The values leave out spin–orbit coupling.", "The remaining notes are on the crystal's structure and ground state.", "In our tests on oxides, the gap in r²SCAN with a U missed measured ones by 0.5 eV on average, and was about as often too wide as too narrow.", "r²SCAN+U can choose the wrong magnetic order, or give one to a crystal that really has none."], "caution": "Some of these results are doubtful; see the notes after them.", "values": {"has_imaginary_modes": false, "highest_frequency_cm-1": 1237, "optical_frequencies_at_gamma_cm-1": [77, 81, 81, 85, 85, 92, 92, 92, 99, 99, 104, 125, 125, 134, 150, 150, 155, 170, 174, 174, 175, 179, 187, 187, 202, 202, 211, 211, 226, 226, 230, 230, 231, 233, 233, 237, 237, 238, 238, 282, 287, 287, 314, 314, 317, 317, 317, 330, 332, 332, 360, 365, 365, 406, 406, 413, 414, 414, 420, 434, 452, 452, 459, 516, 516, 522, 522, 525, 531, 531, 533, 538, 538, 538, 544, 619, 629, 629, 632, 632, 654, 900, 900, 908, 908, 935, 935, 948, 948, 979, 1000, 1001, 1037, 1061, 1061, 1063, 1063, 1082, 1099, 1099, 1102, 1102, 1149, 1178, 1208], "highest_longitudinal_frequency_at_gamma_cm-1": 1237, "frequencies_at_zone_boundary_cm-1": {"q = (0, 1/2, 1)": [57, 68, 72, 81, 81, 84, 84, 87, 89, 98, 109, 112, 116, 118, 118, 127, 127, 134, 143, 147, 152, 156, 162, 175, 175, 181, 188, 197, 204, 206, 209, 220, 220, 222, 229, 230, 232, 235, 251, 254, 258, 262, 291, 299, 303, 303, 310, 314, 315, 319, 320, 326, 345, 345, 382, 393, 398, 400, 409, 415, 430, 433, 438, 447, 448, 459, 510, 516, 521, 522, 527, 529, 534, 534, 540, 540, 546, 551, 625, 630, 631, 631, 636, 646, 901, 906, 917, 926, 929, 934, 953, 971, 987, 993, 1000, 1013, 1063, 1065, 1067, 1076, 1097, 1099, 1103, 1103, 1104, 1159, 1194, 1222], "q = (1/2, 0, 1/2)": [60, 60, 78, 78, 80, 80, 86, 86, 92, 92, 103, 103, 122, 122, 126, 126, 134, 134, 146, 146, 151, 151, 163, 163, 177, 177, 197, 197, 202, 202, 211, 211, 227, 227, 232, 232, 237, 237, 244, 244, 254, 254, 300, 300, 309, 309, 314, 314, 315, 315, 327, 327, 332, 332, 390, 390, 405, 405, 417, 417, 434, 434, 438, 438, 451, 451, 517, 517, 521, 521, 524, 524, 534, 534, 541, 541, 545, 545, 627, 627, 631, 631, 642, 642, 903, 903, 921, 921, 933, 933, 964, 964, 992, 992, 1010, 1010, 1063, 1063, 1073, 1073, 1100, 1100, 1102, 1102, 1137, 1137, 1206, 1206], "q = (0, 0, 3/2)": [66, 66, 66, 66, 82, 82, 82, 82, 90, 90, 108, 108, 108, 108, 115, 115, 152, 152, 158, 158, 158, 158, 177, 177, 200, 200, 200, 200, 201, 201, 217, 217, 217, 217, 227, 227, 229, 229, 229, 229, 252, 252, 287, 287, 304, 304, 304, 304, 316, 316, 316, 316, 393, 393, 393, 393, 397, 397, 417, 417, 429, 429, 429, 429, 449, 449, 520, 520, 520, 520, 529, 529, 538, 538, 538, 538, 542, 542, 630, 630, 630, 630, 647, 647, 903, 903, 903, 903, 943, 943, 943, 943, 988, 988, 1013, 1013, 1063, 1063, 1063, 1063, 1100, 1100, 1100, 1100, 1130, 1130, 1219, 1219]}, "dispersion_cm-1": {"(ζ, 0, 0)": {"ζ = 0": [0, 0, 0, 77, 81, 81, 85, 85, 92, 92, 93, 99, 100, 104, 125, 132, 134, 150, 150, "…", 1102, 1102, 1137, 1149, 1178, 1208], "ζ = 3/4*": [59, 69, 72, 81, 83, 83, 85, 87, 89, 95, 102, 107, 111, 118, 119, "…", 1103, 1108, 1158, 1198, 1224], "ζ = 3/2": [57, 68, 72, 81, 81, 84, 84, 87, 89, 98, 109, 112, 116, 117, 118, "…", 1103, 1104, 1159, 1194, 1222]}, "(ζ, ζ, 0)": {"ζ = 0": [0, 0, 0, 77, 81, 81, 85, 85, 92, 92, 93, 99, 100, 104, 125, 132, 134, 150, 150, "…", 1102, 1102, 1137, 1149, 1178, 1208], "ζ = 1/3*": [56, 59, 66, 74, 79, 81, 86, 88, 91, 100, 101, 106, 113, 119, 120, "…", 1104, 1119, 1157, 1192, 1216], "ζ = 1/2": [57, 68, 72, 81, 81, 84, 84, 87, 89, 98, 109, 112, 116, 117, 118, "…", 1103, 1104, 1159, 1194, 1222]}, "(0, 0, ζ)": {"ζ = 0": [0, 0, 0, 77, 81, 81, 85, 85, 92, 92, 92, 99, 99, 104, 125, 125, 150, 150, 155, 170, 174, 174, 175, 177, "…", 1099, 1099, 1102, 1102, 1149, 1208, 1237], "ζ = 3/4*": [41, 41, 71, 71, 79, 86, 86, 87, 91, 91, 97, 100, 104, 104, 113, 113, 147, 149, 149, 161, 169, 169, 175, "…", 1099, 1099, 1102, 1102, 1162, 1199, 1234], "ζ = 3/2": [66, 66, 66, 66, 82, 82, 82, 82, 90, 90, 108, 108, 108, 108, 115, 115, 152, 152, 158, 158, 158, 158, 177, 177, 200, 200, 200, 200, 201, 201, 217, 217, 217, 217, 227, 227, 229, 229, 229, 229, 252, 252, 287, 287, "…", 1013, 1013, 1063, 1063, 1063, 1063, 1100, 1100, 1100, 1100, 1130, 1130, 1219, 1219]}}, "density_of_states": {"bin_width_cm-1": 100, "percent_of_modes": [10, 16, 16, 11, 9, 11, 6, 0, 0, 9, 7, 4, 1]}, "mean_frequency_cm-1": 467, "mean_frequency_by_element_cm-1": {"Fe": 252, "Sn": 122, "P": 636, "O": 490}, "debye_temperature_of_the_mean_frequency_K": 896, "widest_gap_cm-1": 246, "branch_groups": [{"branches": 42, "range_cm-1": [0, 266], "kinetic_energy_percent": {"O": 60, "Fe": 17, "Sn": 14}}, {"branches": 24, "range_cm-1": [282, 459], "kinetic_energy_percent": {"O": 77, "Fe": 18}}, {"branches": 12, "range_cm-1": [510, 551], "kinetic_energy_percent": {"O": 62, "P": 35}}, {"branches": 6, "range_cm-1": [619, 654], "kinetic_energy_percent": {"O": 66, "P": 29}}, {"branches": 12, "range_cm-1": [900, 1037], "kinetic_energy_percent": {"O": 72, "P": 28}}, {"branches": 10, "range_cm-1": [1061, 1162], "kinetic_energy_percent": {"O": 72, "P": 28}}, {"branches": 2, "range_cm-1": [1178, 1237], "kinetic_energy_percent": {"O": 63, "P": 36}}], "zero_point_energy_meV_per_atom": 86.9, "vibrational_free_energy_meV_per_atom": {"50 K": 87, "100 K": 85, "200 K": 76, "298 K": 61, "600 K": -18, "1000 K": -174}, "vibrational_entropy_J_per_K_mol_atoms": {"50 K": 1.3, "100 K": 4.8, "200 K": 11.9, "298 K": 17.9, "600 K": 31.5, "1000 K": 43.1}, "isochoric_heat_capacity_J_per_K_mol_atoms": {"50 K": 3.0, "100 K": 7.3, "200 K": 13.2, "298 K": 16.8, "600 K": 21.7, "1000 K": 23.6}, "isochoric_specific_heat_at_298_K_J_per_g_K": 0.585, "mean_on_site_force_constant_N_per_m": {"Fe": 266, "Sn": 148, "P": 966, "O": 334}, "rms_displacement_along_one_axis_at_298_K_Å": {"Fe": 0.075, "Sn": 0.086, "P": 0.071, "O": 0.108}, "rms_displacement_along_one_axis_at_0_K_Å": {"Fe": 0.04, "Sn": 0.038, "P": 0.04, "O": 0.062}, "rms_displacement_by_axis_at_298_K_Å": {"Fe": {"c": 0.069, "perpendicular to c": 0.078}, "Sn": {"c": 0.075, "perpendicular to c": 0.091}, "P": {"c": 0.083, "perpendicular to c": 0.064}, "O": {"c": 0.109, "perpendicular to c": 0.107}}}, "structure": {"cell": {"a": 8.605, "c": 21.36}, "sites": [["Fe", "12c", 0, 0, 0.1486], ["Sn", "6b", 0, 0, 0], ["P", "18e", 0.2931, 0, 0.25], ["O", "36f", 0.0001, 0.1976, 0.1905], ["O", "36f", 0.017, 0.1822, 0.9204]], "relaxed_in": "r²SCAN+U (U = 2.5 eV on Fe)", "starting_structure": "a calculated one from the Alexandria database"}, "ground_state": {"method": "r²SCAN+U", "program": "dft", "energy_above_hull_meV_per_atom": 101, "magnetic_order": "antiferromagnetic"}, "notes_on_the_results": {"notes": ["Force constants that were fitted to randomly displaced supercells do give a clearly imaginary mode, which these waves may have missed.", "The zone's boundary is listed only where a wave doubles the cell. The softest mode there has 44% of its kinetic energy on O, 31% on Sn, 14% on Fe and 10% on P, and moves the atoms mostly perpendicular to c. O moves furthest.", "The forces are those of its calculated antiferromagnetic order at 0 K."]}, "run_times": {"this_property": ["r²SCAN+U single point, 86 runs (spin-polarised): from 46 s (36 atoms, 128 k-points) to 11 min (72 atoms, 64 k-points) on 16 vCPUs, summing to 6.6 h.", "PBEsol+U single point, 2 runs (36 atoms, 3×3×3 k-mesh, spin-polarised): 16 to 20 s each on 4 vCPUs (Intel Xeon).", "PBEsol+U single point, 2 runs (36 atoms, spin-polarised): 15 s (128 k-points) and 24 s (108 k-points) on 16 vCPUs.", "PBEsol+U search for the lowest filling of the orbitals (36 atoms, 9 k-points, spin-polarised, light settings): 13 s on 4 vCPUs (Intel Xeon).", "PBEsol+U relaxation (36 atoms, 50 k-points, spin-polarised, 6 steps): 29 s on 16 vCPUs (Intel Xeon).", "PBEsol+U single point with band energies, 3 runs (36 atoms, 108 k-points, spin-polarised): from 19 s (bands at 28 k-points) to 1.7 min (bands at 69 k-points) on 16 vCPUs, summing to 2.5 min.", "PBEsol+U DFPT permittivity and Born charges with their ground state (36 atoms, 108 k-points, further k-points of its own for the field's response, spin-polarised): 3.1 min on 16 vCPUs (Intel Xeon).", "phonopy, phonon spectrum and thermal properties from given force constants (36 atoms): 28 s on 4 vCPUs (Intel Xeon).", "phonopy, phonon density of states from given force constants (36 atoms): 11 s on 4 vCPUs (Intel Xeon).", "phonopy, phonon dispersion from given force constants (36 atoms): 2 s on 4 vCPUs (Intel Xeon).", "Together these used 108 vCPU-hours."]}}